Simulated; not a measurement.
{"material": "amorphous Si₈₁B₁₉ oxynitride with 6% N", "nominal_atomic_percent": {"B": 6.67, "N": 3.89, "O": 61.01, "Si": 28.43}, "how_its_cells_were_made": "The learned potential PET-MAD-S 1.6 cooled 6 melts of about 98 atoms (starting temperature 4400 to 4500 K) at 120 K/ps, with its pressure corrected to DFT's, to 45% of their starting temperature, and then to 300 K in a few ps. VASP, in r²SCAN+rVV10 without spin, then relaxed each glass's atoms and volume at 0 K. Springs kept the hot anions from pairing. So fast a quench leaves more disorder than a real glass has, and the composition may really crystallise or unmix.", "cell": "Number 2 of 6. One cell's values scatter about the glass's.", "atoms_in_the_cell": {"B": 7, "N": 3, "O": 60, "Si": 27}, "structure": {"method": "A learned potential's quench, last relaxed in r²SCAN+rVV10 by our DFT code.", "cubic_cell_side_angstrom": 10.793, "positions_angstrom": {"B": [[6.05, 10.15, 3.78], [4.63, 2.38, 3.04], [1.43, 1.59, 8.47], [8.73, 0.68, 7.32], [6.29, 10.36, 0.09], [2.93, 10.27, 8.94], [6.13, 8.42, 9.56]], "N": [[0.48, 6.45, 5.02], [5.14, 4.95, 10.78], [2.09, 10.44, 3.28]], "O": [[5.43, 9.32, 6.12], [5.72, 6.72, 1.92], [9.33, 1.53, 6.43], [1.07, 1.7, 7.18], [2.71, 8.37, 5.82], [3.35, 2.0, 10.62], [5.77, 7.12, 9.45], [5.69, 2.35, 3.87], [8.01, 2.91, 4.35], [6.58, 9.11, 8.47], [3.31, 9.66, 10.1], [10.01, 4.53, 0.79], [0.35, 9.29, 4.94], [6.04, 9.02, 10.77], [6.42, 4.63, 8.43], [10.79, 3.7, 5.77], [3.6, 9.82, 7.86], [9.75, 5.81, 6.94], [7.01, 0.17, 4.35], [9.24, 0.65, 8.61], [4.87, 2.69, 1.74], [1.31, 2.89, 1.18], [8.02, 8.18, 6.37], [3.99, 5.12, 6.13], [10.01, 2.54, 2.54], [1.65, 5.06, 7.22], [7.67, 10.74, 6.91], [9.71, 0.99, 0.44], [3.4, 0.16, 5.58], [6.35, 8.86, 3.41], [3.98, 3.71, 8.4], [3.54, 6.11, 8.69], [9.72, 9.42, 10.23], [1.25, 2.66, 9.3], [10.07, 6.86, 10.38], [4.82, 6.94, 4.38], [6.45, 4.97, 4.95], [6.94, 4.48, 2.4], [5.88, 6.66, 6.85], [8.01, 6.66, 8.45], [9.9, 6.74, 2.24], [7.81, 1.29, 2.29], [0.52, 1.25, 4.76], [8.93, 5.32, 4.09], [5.8, 2.47, 9.97], [10.11, 10.73, 2.88], [1.63, 8.93, 1.13], [3.96, 8.55, 2.4], [0.55, 4.71, 3.02], [1.95, 0.41, 8.94], [3.24, 7.12, 0.23], [3.4, 2.03, 3.53], [4.82, 10.67, 3.48], [1.29, 8.21, 9.47], [1.78, 7.75, 3.39], [5.31, 0.35, 0.62], [7.45, 0.1, 10.45], [10.08, 8.17, 7.98], [7.81, 5.97, 0.53], [2.5, 4.63, 10.57]], "Si": [[10.47, 8.17, 9.55], [5.21, 7.76, 3.02], [9.42, 1.15, 2.02], [6.39, 5.47, 1.18], [0.32, 5.23, 6.27], [3.41, 0.47, 3.99], [6.9, 9.3, 6.9], [2.41, 8.94, 2.53], [2.12, 3.06, 10.6], [7.58, 4.43, 3.92], [0.0, 2.1, 6.05], [9.02, 0.07, 10.1], [2.41, 8.44, 10.61], [3.79, 9.55, 6.31], [5.29, 5.91, 5.54], [0.51, 10.63, 3.98], [3.65, 5.75, 10.31], [7.16, 1.67, 3.74], [4.85, 1.86, 0.36], [6.49, 6.24, 8.29], [3.24, 4.97, 7.57], [10.38, 5.89, 3.58], [8.98, 7.21, 7.3], [9.42, 6.05, 0.81], [1.34, 7.96, 4.93], [0.1, 3.68, 1.86], [5.33, 3.89, 9.37]]}}, "density": {"method": "The volume that VASP's r²SCAN+rVV10 gave after the learned potential's quench.", "known_error": "It was 4% from the measured density (root mean square) in 45 oxide glasses and dense films.", "g_per_cm3": 2.42}, "thermal_conductivity": {"method": "Calculated by the harmonic theory of Allen and Feldman, in r²SCAN+rVV10 without spin, by our plane-wave PAW DFT code. That relaxed the cell's atoms again at its volume, to 0.003 eV/Å, and found its force constants by perturbation theory, at 500 eV and Γ. They were interpolated to 4×4×4 wavevectors, with the long-ranged forces of the Born charges. A mode's diffusivity sums its couplings to the others by the heat flux, and we gave that sum's delta function a Gaussian's standard deviation of 1.7 meV, which is four spacings of the lower half of the modes. The modes have Bose–Einstein statistics, and the structure is frozen at every temperature. Anharmonicity, the long free paths of sound waves, any electrons' heat and a film's interfaces are left out.", "known_error": "It usually reads low, and it failed its check on films. For about 55 bulk oxide glasses at room temperature, it gave a median 0.8 of the measured value, and 0.65 to 1.1 for eight in ten. About a quarter of those were measured as diffusivities, which we multiplied by our own heat capacities. For 19 oxide and nitride films the median was 0.8 too, but that range was 0.5 to 1.6, and it predicted the changes between one laboratory's films no better than assuming none. In–Zn and In–Ga–Zn oxides read 0.45 to 0.75, and no oxide of Hf or Zr could be checked. Other temperatures are nearly unchecked, and the cold values can be much lower still, as Si₃N₄'s was at 100 K.", "at_300_k_w_per_m_k": 0.914, "along_x_y_and_z_at_300_k_w_per_m_k": [0.925, 0.932, 0.886], "by_temperature_w_per_m_k": {"100 K": 0.43, "150 K": 0.611, "200 K": 0.743, "250 K": 0.84, "300 K": 0.914, "400 K": 1.02, "500 K": 1.08, "600 K": 1.12}}, "dielectric_response": {"method": "Perturbation theory in r²SCAN+rVV10 by our DFT code, on a shifted 2×2×2 mesh, with the ions' part from the harmonic modes at Γ. One soft mode can dominate that part in a cell.", "known_error": "These weren't themselves checked against measurements. In 356 oxide cells both constants were a median 2% above those of a method in VASP, whose static constant erred by about 25% against measured oxides. That one was 1.6 to 1.8 times too high for five of nine films with much La or Zr, and only 0.4 to 0.6 of the four highest measured constants, those of Nb₂O₅, SrTa₂O₆, LaLuO₃ and a bismuth borate.", "electronic_dielectric_constant": 2.36, "static_dielectric_constant": 4.33, "mean_born_charges_e": {"B": 2.31, "N": -1.98, "O": -1.64, "Si": 3.27}}, "run_times": ["r²SCAN+rVV10 relaxation, perturbation theory with a field and Allen–Feldman sums in our DFT code (97 atoms): 432 s on 16 vCPUs (AMD EPYC)."]}